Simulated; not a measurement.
{"formula": "C6H7ClO4S", "space_group": "P2_12_12_1", "property": "relaxed structure and formation energy", "method": {"name": "r²SCAN+rVV10", "program": "dft", "known_error": "On molecular and organic crystals with hydrogen in our tests, none with a Hubbard U, it put 14 formation energies 0.1 eV per atom below their measured enthalpies, and made volumes 5% too small, on average. Its competing phases and elements may have used any of our builds. Put on one zero, their energies agreed within 0.13 meV per atom in nine of ten, but about one magnetic run in fifty ended in another state."}, "notes": ["A learned potential took the relaxation's first steps, and DFT finished it. No distortion of lower symmetry was looked for, except any that an order of spins or orbitals brings, so the crystal may be unstable against one.", "The hull is built from a list of measured and predicted phases of these elements, in the same method. Most of those were relaxed by a learned potential and then loosely by DFT, which in a few left the potential's cell as it was.", "The formation energy leaves out zero-point energy, which matters with so much hydrogen.", "The cohesive energy is relative to free atoms, and not to free molecules.", "An organic compound can lie far above the hull and still keep, since its bonds change only over high barriers.", "The groups are judged by their atoms' distances, and leave out bonds to metals.", "A label such as C1 counts that element's sites, in the structure's order.", "The formation energy is relative to graphite, H₂ molecules, O₂ molecules, orthorhombic S₈ and Cl₂ molecules.", "Our list of phases has no other structure of this formula, so none was compared.", "In a crystal of molecules, the gap in r²SCAN+rVV10 was typically 35 to 45% narrower than by G₀W₀ in our tests."], "structure": {"cell": {"a": 6.595, "b": 10.825, "c": 10.791}, "sites": [["C", "4a", 0.027, 0.043, 0.1227], ["C", "4a", 0.0348, 0.7824, 0.0784], ["C", "4a", 0.0324, 0.8581, 0.9812], ["C", "4a", 0.0328, 0.9955, 0.989], ["C", "4a", 0.0413, 0.8289, 0.2088], ["C", "4a", 0.1251, 0.9596, 0.216], ["H", "4a", 0.034, 0.6834, 0.0624], ["H", "4a", 0.0854, 0.1371, 0.126], ["H", "4a", 0.1121, 0.3256, 0.2521], ["H", "4a", 0.1027, 0.9989, 0.3081], ["H", "4a", 0.135, 0.7673, 0.2646], ["H", "4a", 0.157, 0.0374, 0.9379], ["H", "4a", 0.2122, 0.0405, 0.6964], ["O", "4a", 0.0048, 0.4737, 0.9767], ["O", "4a", 0.1531, 0.5455, 0.5685], ["O", "4a", 0.1836, 0.275, 0.971], ["O", "4a", 0.1913, 0.5469, 0.3491], ["S", "4a", 0.1907, 0.4068, 0.9673], ["Cl", "4a", 0.0313, 0.8005, 0.8302]], "relaxed_in": "r²SCAN+rVV10", "before_relaxation": {"source": "a measured one from the Crystallography Open Database", "space_group": "P2_12_12_1", "cell": {"a": 6.677, "b": 10.966, "c": 11.018}, "sites": [["C", "4a", 0.0276, 0.0433, 0.1193], ["C", "4a", 0.0323, 0.7858, 0.0716], ["C", "4a", 0.0322, 0.8618, 0.9782], ["C", "4a", 0.0351, 0.9982, 0.9874], ["C", "4a", 0.0381, 0.8296, 0.2009], ["C", "4a", 0.1231, 0.9581, 0.2098], ["H", "4a", 0.0285, 0.7005, 0.0565], ["H", "4a", 0.0874, 0.1266, 0.1258], ["H", "4a", 0.0992, 0.3287, 0.2652], ["H", "4a", 0.1009, 0.9898, 0.2929], ["H", "4a", 0.1214, 0.7734, 0.2498], ["H", "4a", 0.1566, 0.0314, 0.9459], ["H", "4a", 0.2306, 0.0447, 0.6954], ["O", "4a", 0.0158, 0.4753, 0.9818], ["O", "4a", 0.1476, 0.5486, 0.5687], ["O", "4a", 0.1856, 0.2781, 0.9728], ["O", "4a", 0.1886, 0.5473, 0.3547], ["S", "4a", 0.1966, 0.4075, 0.9704], ["Cl", "4a", 0.0302, 0.8076, 0.829]]}}, "values": {"formation_energy_eV_per_atom": -0.419, "energy_above_hull_meV_per_atom": 290, "cohesive_energy_eV_per_atom": 4.54, "band_gap_eV": 4.45, "gap_is_direct": false, "least_direct_gap_eV": 4.53, "density_g_per_cm3": 1.82, "volume_Å3_per_atom": 10.14, "magnetic_order": "none", "covalent_groups_of_non_metals_per_formula_unit": {"C6H7ClO4S": 1}, "dimensions_of_bonding": 0, "is_polar": false, "nearest_neighbours_Å": {"C–H": 1.09, "C–C": 1.33, "O–S": 1.43, "C–O": 1.47, "C–Cl": 1.74}, "neighbours": {"C1 and C4": "1 H at 1.09 Å, 1 O at 1.47 to 1.48 Å and 2 C at 1.49 to 1.53 Å", "C2": "1 H at 1.09 Å and 2 C at 1.33 and 1.49 Å (C–C–C 122°)", "C3": "2 C at 1.33 and 1.49 Å (125° apart) and 1 Cl at 1.74 Å", "C5 and C6": "2 H at 1.09 to 1.10 Å (107 to 108° apart) and 2 C at 1.49 to 1.52 Å (C–C–C 112°)", "H1, H2, H3, H4, H5, H6 and H7": "1 C at 1.09 to 1.10 Å", "O1 and O3": "1 S at 1.43 Å", "O2 and O4": "1 C at 1.47 to 1.48 Å and 1 S at 1.58 to 1.59 Å (C–O–S 109 to 112°)", "S": "4 O (2 at 1.43, 1 at 1.58 and 1 at 1.59 Å)", "Cl": "1 C at 1.74 Å"}, "lowest_mixture_of_other_formulas": [{"formula": "(H3O)Cl·2H2O", "space_group": "Cc", "share_of_atoms": 0.579, "formation_energy_eV_per_atom": -1.036, "structure_is_from": "the Materials Project"}, {"formula": "C", "share_of_atoms": 0.289}, {"formula": "CO2", "space_group": "Pa-3", "share_of_atoms": 0.079, "formation_energy_eV_per_atom": -1.384, "structure_is_from": "the Materials Project"}, {"formula": "S", "share_of_atoms": 0.053}], "energy_above_that_mixture_meV_per_atom": 290}, "measured": ["Measured at 100 K: a = 6.677 Å, b = 10.966 Å and c = 11.018 Å (Boyd et al., Organic & Biomolecular Chemistry, 2014; COD 7153667). The relaxed volume is 4.5% smaller. In the measured cell, the relaxed fractional coordinates put every atom but H within 0.10 Å of its measured place, and every H within 0.21 Å. A measured place of H is often rough, above all where it was found with X-rays, which hardly see H and put it too near the atom that it is bonded to.", "Measured: volume 10.61 Å³/atom (100 K, diffraction)."], "notes_on_the_results": {"notes": ["The strongest bonds, judged by their lengths, form separate C₆H₇O₄SCl groups, and the shortest contact between those is H–H at 2.15 Å. Between atoms other than H it is C–O at 3.15 Å.", "The relaxed crystal is itself among the listed phases, and the Materials Project or the COD lists a sample in its space group.", "No moments survive from a start with parallel spins.", "The band gap is indirect, from Γ to a point near k = (0.34, 0.01, 0.02). The least direct gap lies at Γ. Here k is in the reciprocal axes of the conventional cell."]}, "run_times": {"relaxation_and_ground_state": ["The learned potential PET-MAD, first guess at the structure, which DFT may not use (76 atoms): 38 s on 4 vCPUs (AMD EPYC).", "r²SCAN+rVV10 single point (76 atoms, 12 k-points, spin-polarised): 56 s on 16 vCPUs (Intel Xeon).", "r²SCAN+rVV10 relaxation, 2 runs (76 atoms): 34 s (54 k-points, 2 steps) and 62 s (12 k-points, 14 steps) on 16 vCPUs (Intel Xeon).", "r²SCAN+rVV10 single point with band energies, 3 runs (76 atoms, 16 k-points): from 18 s (bands at 15 k-points) to 46 s (bands at 48 k-points) on 16 vCPUs (Intel Xeon), summing to 92 s.", "Together these used 68 vCPU-minutes."]}}